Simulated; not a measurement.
{"formula": "Mg5PdAl", "space_group": "P4/mmm", "property": "Bader charges", "method": {"name": "r²SCAN, with Bader's analysis of the density", "program": "our DFT code", "known_error": "In our tests on over 100 crystals, our DFT code's and VASP's mean charges of an element differed by 0.01 e in the median, and by about 0.3 e at most, in perchlorates, where our DFT code's match a calculation with all the electrons."}, "notes": ["Sites are numbered by element in the order of the structure's list, and are given only where an element's atoms differ by 0.05 e or more.", "A Bader charge is not an oxidation state: in a salt it's usually smaller, and in an alloy it also counts how the atoms share the space.", "Our own script averages the atoms' charges, and gives any maximum of the density on a bond between two like atoms of a non-metal or metalloid to those atoms.", "Electrons between the atoms, as in an electride, count as an atom's unless the density has a maximum there."], "structure": {"cell": {"a": 4.501, "c": 7.035}, "sites": [["Mg", "1a", 0, 0, 0], ["Mg", "4i", 0, 0.5, 0.2889], ["Pd", "1b", 0, 0, 0.5], ["Al", "1c", 0.5, 0.5, 0]], "relaxed_in": "r²SCAN", "starting_structure": "a calculated one from the Alexandria database"}, "values": {"mean_charges_e": {"Mg": 1.42, "Pd": -3.95, "Al": -3.14}, "charges_of_unlike_sites_e": {"Mg1": 1.37, "Mg2": 1.43}, "mean_basin_volumes_Å3": {"Mg": 8.0, "Pd": 52.0, "Al": 50.6}}, "ground_state": {"method": "r²SCAN", "program": "our DFT code", "energy_above_hull_meV_per_atom": 71, "magnetic_order": "none"}, "run_times": {"this_property": ["Our DFT code, r²SCAN single point with Bader charges (7 atoms, 640 k-points): 16 s on 4 vCPUs (AMD EPYC)."]}}